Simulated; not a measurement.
{"material": "amorphous Ta₀.₇Ti₀.₃O₂.₃₅ on 4H-SiC", "family": "amorphous insulators on GaN and silicon carbide", "design": {"channel": "4H-SiC", "host": "Ta", "guest": "Ti", "share": 0.3, "nitrogen": 0}, "what": "one periodic stack of amorphous Ta₀.₇Ti₀.₃O₂.₃₅ and 4H-SiC(0001), with two interfaces", "formula": "Ta20Ti8C120H24O78Si120", "method": "Quenched from the melt with the learned potential PET-MAD, and partly relaxed in r²SCAN with the channel's inner planes held. The barriers use this stack's line-up, HSE06 edges for the channel, and dielectric-dependent PBE0 edges for the vibrating glass. The channel is two mirrored halves, whose backs are capped with hydrogen and face each other across a gap.", "check_against_measurements": {"summary": "Barriers for holes were compared with 18 photoemission values from three groups, mostly of simple oxides on GaN. A change of insulator within one group's values was 0.63 eV off, against 1.03 eV for predicting no change, but among the metal oxides alone it was hardly better than predicting no change. Barriers for electrons failed the same check (1.6 eV off, no better than no change), and oxynitrides, the interface's own dipole and the other properties are unchecked.", "properties": {"barrier for holes": {"bar": "missed, with an error in a change of 0.63 eV, where 0.5 was allowed and predicting no change gives 1.03", "least_change_taken_as_resolved": "0.65 eV"}}, "failed": {"barrier for electrons": "an error in a change of 1.63 eV, against a bar of 0.50 and 1.60 for predicting no change"}}, "known_limit": "Against 12 measured cases on GaN and SiC, ten of this method's conduction edges were within about 0.8 eV, as often high as low. MgO's was about 3 eV too low, and that of an oxide of Al and Ti 1.5 eV too high. So a change in the barrier for electrons between insulators was no better than predicting none.", "caveats": ["By our own rule, a cell is partly crystallised if its cations' strongest Bragg peak is over half a perfect crystal's. Glassy ones have 0.15 to 0.4 of it, and some lie between.", "The hybrid's gaps of these glasses can miss those of real films by about 2 eV either way. Silica's is 9.9 eV against a measured 8.9 (Afanas'ev and Stesmans, 2000), and MgO's barriers on GaN are 2.3 eV for holes and 0.1 for electrons, against a measured 1.2 and 2.8 (Supardan and colleagues, 2019)."], "quench_ps": 13.8, "partly_crystallised": false, "strongest_bragg_peak_of_the_cations": 0.317, "barriers_ev": {"electrons": 0.3, "holes": 1.765}, "r2scan_gap_at_one_k_point_ev": 2.373, "largest_force_left_ev_angstrom": 0.099, "structure_from_learned_potential": {"lattice_angstrom": [[9.228, 5.328, 0.0], [-9.228, 5.328, 0.0], [0.0, 0.0, 46.178]], "sites_fractional": [["Si", 0.008, 0.5051, 0.5926], ["Si", 0.1668, 0.8333, 0.5932], ["Si", 0.0013, 0.9979, 0.5945], ["Si", 0.1664, 0.3344, 0.5944], ["Si", 0.3381, 0.6753, 0.5939], ["Si", 0.3316, 0.1692, 0.5935], ["Si", 0.4974, 0.4998, 0.5947], ["Si", 0.6652, 0.8385, 0.5934], ["Si", 0.4991, 0.0017, 0.5916], ["Si", 0.6643, 0.3299, 0.5939], ["Si", 0.8324, 0.6663, 0.5939], ["Si", 0.8367, 0.1695, 0.5929], ["C", 0.171, 0.671, 0.579], ["C", 0.3316, 0.0027, 0.5799], ["C", 0.165, 0.1676, 0.5803], ["C", 0.3328, 0.503, 0.5811], ["C", 0.5006, 0.836, 0.5784], ["C", 0.5001, 0.3349, 0.5801], ["C", 0.6651, 0.6678, 0.5813], ["C", 0.836, 0.0015, 0.5805], ["C", 0.6686, 0.1675, 0.5795], ["C", 0.834, 0.4993, 0.5812], ["C", 0.9993, 0.832, 0.5797], ["C", 0.0025, 0.3357, 0.5794], ["Si", 0.1677, 0.6675, 0.5387], ["Si", 0.3326, 0.0004, 0.539], ["Si", 0.166, 0.1667, 0.5393], ["Si", 0.3331, 0.5006, 0.5396], ["Si", 0.4998, 0.8333, 0.5384], ["Si", 0.4999, 0.3336, 0.5392], ["Si", 0.6661, 0.6667, 0.5396], ["Si", 0.834, 0.0002, 0.5393], ["Si", 0.6672, 0.1669, 0.5388], ["Si", 0.8333, 0.4998, 0.5395], ["Si", 0.9998, 0.8331, 0.5391], ["Si", 0.0008, 0.3337, 0.5388], ["C", 0.1667, 0.5, 0.5254], ["C", 0.3333, 0.8333, 0.5254], ["C", 0.1667, 1.0, 0.5254], ["C", 0.3333, 0.3333, 0.5254], ["C", 0.5, 0.6667, 0.5254], ["C", 0.5, 0.1667, 0.5254], ["C", 0.6667, 0.5, 0.5254], ["C", 0.8333, 0.8333, 0.5254], ["C", 0.6667, 1.0, 0.5254], ["C", 0.8333, 0.3333, 0.5254], ["C", 0.0, 0.6667, 0.5254], ["C", 0.0, 0.1667, 0.5254], ["Si", 0.1667, 0.5, 0.4844], ["Si", 0.3333, 0.8333, 0.4844], ["Si", 0.1667, 1.0, 0.4844], ["Si", 0.3333, 0.3333, 0.4844], ["Si", 0.5, 0.6667, 0.4844], ["Si", 0.5, 0.1667, 0.4844], ["Si", 0.6667, 0.5, 0.4844], ["Si", 0.8333, 0.8333, 0.4844], ["Si", 0.6667, 1.0, 0.4844], ["Si", 0.8333, 0.3333, 0.4844], ["Si", 0.0, 0.6667, 0.4844], ["Si", 0.0, 0.1667, 0.4844], ["C", 0.1667, 0.6667, 0.4707], ["C", 0.3333, 0.0, 0.4707], ["C", 0.1667, 0.1667, 0.4707], ["C", 0.3333, 0.5, 0.4707], ["C", 0.5, 0.8333, 0.4707], ["C", 0.5, 0.3333, 0.4707], ["C", 0.6667, 0.6667, 0.4707], ["C", 0.8333, 0.0, 0.4707], ["C", 0.6667, 0.1667, 0.4707], ["C", 0.8333, 0.5, 0.4707], ["C", 0.0, 0.8333, 0.4707], ["C", 0.0, 0.3333, 0.4707], ["Si", 0.1667, 0.6667, 0.4299], ["Si", 0.3333, 0.0, 0.4299], ["Si", 0.1667, 0.1667, 0.4299], ["Si", 0.3333, 0.5, 0.4299], ["Si", 0.5, 0.8333, 0.4299], ["Si", 0.5, 0.3333, 0.4299], ["Si", 0.6667, 0.6667, 0.4299], ["Si", 0.8333, 0.0, 0.4299], ["Si", 0.6667, 0.1667, 0.4299], ["Si", 0.8333, 0.5, 0.4299], ["Si", 0.0, 0.8333, 0.4299], ["Si", 0.0, 0.3333, 0.4299], ["C", 1.0, 0.5, 0.4164], ["C", 0.1667, 0.8333, 0.4164], ["C", 0.0, 0.0, 0.4164], ["C", 0.1667, 0.3333, 0.4164], ["C", 0.3333, 0.6667, 0.4164], ["C", 0.3333, 0.1667, 0.4164], ["C", 0.5, 0.5, 0.4164], ["C", 0.6667, 0.8333, 0.4164], ["C", 0.5, 1.0, 0.4164], ["C", 0.6667, 0.3333, 0.4164], ["C", 0.8333, 0.6667, 0.4164], ["C", 0.8333, 0.1667, 0.4164], ["Si", 1.0, 0.5, 0.3753], ["Si", 0.1667, 0.8333, 0.3753], ["Si", 0.0, 0.0, 0.3753], ["Si", 0.1667, 0.3333, 0.3753], ["Si", 0.3333, 0.6667, 0.3753], ["Si", 0.3333, 0.1667, 0.3753], ["Si", 0.5, 0.5, 0.3753], ["Si", 0.6667, 0.8333, 0.3753], ["Si", 0.5, 1.0, 0.3753], ["Si", 0.6667, 0.3333, 0.3753], ["Si", 0.8333, 0.6667, 0.3753], ["Si", 0.8333, 0.1667, 0.3753], ["C", 0.1667, 0.6667, 0.3617], ["C", 0.3333, 0.0, 0.3617], ["C", 0.1667, 0.1667, 0.3617], ["C", 0.3333, 0.5, 0.3617], ["C", 0.5, 0.8333, 0.3617], ["C", 0.5, 0.3333, 0.3617], ["C", 0.6667, 0.6667, 0.3617], ["C", 0.8333, 0.0, 0.3617], ["C", 0.6667, 0.1667, 0.3617], ["C", 0.8333, 0.5, 0.3617], ["C", 0.0, 0.8333, 0.3617], ["C", 0.0, 0.3333, 0.3617], ["H", 0.1667, 0.6667, 0.3385], ["H", 0.3333, 0.0, 0.3385], ["H", 0.1667, 0.1667, 0.3385], ["H", 0.3333, 0.5, 0.3385], ["H", 0.5, 0.8333, 0.3385], ["H", 0.5, 0.3333, 0.3385], ["H", 0.6667, 0.6667, 0.3385], ["H", 0.8333, 0.0, 0.3385], ["H", 0.6667, 0.1667, 0.3385], ["H", 0.8333, 0.5, 0.3385], ["H", 0.0, 0.8333, 0.3385], ["H", 0.0, 0.3333, 0.3385], ["Si", 0.9995, 0.5039, 0.0004], ["Si", 0.1672, 0.8347, 0.0014], ["Si", 0.999, 0.0028, 0.9995], ["Si", 0.1703, 0.3383, 0.0002], ["Si", 0.33, 0.6673, 0.0004], ["Si", 0.3297, 0.1653, 0.0005], ["Si", 0.4996, 0.5045, 0.0008], ["Si", 0.6698, 0.8357, 0.0008], ["Si", 0.5009, 0.0028, 0.0006], ["Si", 0.6702, 0.3371, 0.9988], ["Si", 0.8301, 0.6659, 0.0], ["Si", 0.8369, 0.1671, 0.9989], ["C", 0.1659, 0.6682, 0.0145], ["C", 0.3341, 0.0015, 0.0144], ["C", 0.1658, 0.1687, 0.0134], ["C", 0.334, 0.5036, 0.0145], ["C", 0.5, 0.8347, 0.0127], ["C", 0.4997, 0.3344, 0.0122], ["C", 0.6666, 0.668, 0.0144], ["C", 0.8343, 0.0021, 0.0142], ["C", 0.6693, 0.1689, 0.0125], ["C", 0.8331, 0.5018, 0.014], ["C", 0.9989, 0.8347, 0.0128], ["C", 0.0009, 0.3361, 0.0127], ["Si", 0.1664, 0.6667, 0.0549], ["Si", 0.3336, 0.0003, 0.0549], ["Si", 0.1663, 0.1669, 0.0544], ["Si", 0.3334, 0.5007, 0.0549], ["Si", 0.4999, 0.8335, 0.0543], ["Si", 0.5001, 0.3335, 0.054], ["Si", 0.6668, 0.6669, 0.0548], ["Si", 0.8337, 0.0005, 0.0546], ["Si", 0.6675, 0.1672, 0.054], ["Si", 0.8331, 0.5002, 0.0546], ["Si", 0.9994, 0.8335, 0.0542], ["Si", 1.0, 0.3336, 0.0541], ["C", 0.1667, 0.5, 0.068], ["C", 0.3333, 0.8333, 0.068], ["C", 0.1667, 1.0, 0.068], ["C", 0.3333, 0.3333, 0.068], ["C", 0.5, 0.6667, 0.068], ["C", 0.5, 0.1667, 0.068], ["C", 0.6667, 0.5, 0.068], ["C", 0.8333, 0.8333, 0.068], ["C", 0.6667, 1.0, 0.068], ["C", 0.8333, 0.3333, 0.068], ["C", 0.0, 0.6667, 0.068], ["C", 0.0, 0.1667, 0.068], ["Si", 0.1667, 0.5, 0.1091], ["Si", 0.3333, 0.8333, 0.1091], ["Si", 0.1667, 1.0, 0.1091], ["Si", 0.3333, 0.3333, 0.1091], ["Si", 0.5, 0.6667, 0.1091], ["Si", 0.5, 0.1667, 0.1091], ["Si", 0.6667, 0.5, 0.1091], ["Si", 0.8333, 0.8333, 0.1091], ["Si", 0.6667, 1.0, 0.1091], ["Si", 0.8333, 0.3333, 0.1091], ["Si", 0.0, 0.6667, 0.1091], ["Si", 0.0, 0.1667, 0.1091], ["C", 0.1667, 0.6667, 0.1227], ["C", 0.3333, 0.0, 0.1227], ["C", 0.1667, 0.1667, 0.1227], ["C", 0.3333, 0.5, 0.1227], ["C", 0.5, 0.8333, 0.1227], ["C", 0.5, 0.3333, 0.1227], ["C", 0.6667, 0.6667, 0.1227], ["C", 0.8333, 0.0, 0.1227], ["C", 0.6667, 0.1667, 0.1227], ["C", 0.8333, 0.5, 0.1227], ["C", 0.0, 0.8333, 0.1227], ["C", 0.0, 0.3333, 0.1227], ["Si", 0.1667, 0.6667, 0.1636], ["Si", 0.3333, 0.0, 0.1636], ["Si", 0.1667, 0.1667, 0.1636], ["Si", 0.3333, 0.5, 0.1636], ["Si", 0.5, 0.8333, 0.1636], ["Si", 0.5, 0.3333, 0.1636], ["Si", 0.6667, 0.6667, 0.1636], ["Si", 0.8333, 0.0, 0.1636], ["Si", 0.6667, 0.1667, 0.1636], ["Si", 0.8333, 0.5, 0.1636], ["Si", 0.0, 0.8333, 0.1636], ["Si", 0.0, 0.3333, 0.1636], ["C", 1.0, 0.5, 0.1771], ["C", 0.1667, 0.8333, 0.1771], ["C", 0.0, 0.0, 0.1771], ["C", 0.1667, 0.3333, 0.1771], ["C", 0.3333, 0.6667, 0.1771], ["C", 0.3333, 0.1667, 0.1771], ["C", 0.5, 0.5, 0.1771], ["C", 0.6667, 0.8333, 0.1771], ["C", 0.5, 1.0, 0.1771], ["C", 0.6667, 0.3333, 0.1771], ["C", 0.8333, 0.6667, 0.1771], ["C", 0.8333, 0.1667, 0.1771], ["Si", 1.0, 0.5, 0.2181], ["Si", 0.1667, 0.8333, 0.2181], ["Si", 0.0, 0.0, 0.2181], ["Si", 0.1667, 0.3333, 0.2181], ["Si", 0.3333, 0.6667, 0.2181], ["Si", 0.3333, 0.1667, 0.2181], ["Si", 0.5, 0.5, 0.2181], ["Si", 0.6667, 0.8333, 0.2181], ["Si", 0.5, 1.0, 0.2181], ["Si", 0.6667, 0.3333, 0.2181], ["Si", 0.8333, 0.6667, 0.2181], ["Si", 0.8333, 0.1667, 0.2181], ["C", 0.1667, 0.6667, 0.2318], ["C", 0.3333, 0.0, 0.2318], ["C", 0.1667, 0.1667, 0.2318], ["C", 0.3333, 0.5, 0.2318], ["C", 0.5, 0.8333, 0.2318], ["C", 0.5, 0.3333, 0.2318], ["C", 0.6667, 0.6667, 0.2318], ["C", 0.8333, 0.0, 0.2318], ["C", 0.6667, 0.1667, 0.2318], ["C", 0.8333, 0.5, 0.2318], ["C", 0.0, 0.8333, 0.2318], ["C", 0.0, 0.3333, 0.2318], ["H", 0.1667, 0.6667, 0.2549], ["H", 0.3333, 0.0, 0.2549], ["H", 0.1667, 0.1667, 0.2549], ["H", 0.3333, 0.5, 0.2549], ["H", 0.5, 0.8333, 0.2549], ["H", 0.5, 0.3333, 0.2549], ["H", 0.6667, 0.6667, 0.2549], ["H", 0.8333, 0.0, 0.2549], ["H", 0.6667, 0.1667, 0.2549], ["H", 0.8333, 0.5, 0.2549], ["H", 0.0, 0.8333, 0.2549], ["H", 0.0, 0.3333, 0.2549], ["Ta", 0.8286, 0.3787, 0.7407], ["O", 0.8326, 0.6677, 0.6296], ["O", 0.2921, 0.6917, 0.7736], ["O", 0.3234, 0.1827, 0.6288], ["O", 0.0587, 0.7206, 0.6767], ["Ta", 0.0456, 0.7764, 0.8459], ["O", 0.6757, 0.5301, 0.9177], ["O", 0.0008, 0.5232, 0.965], ["O", 0.18, 0.8368, 0.9658], ["Ta", 0.5235, 0.8809, 0.6549], ["O", 0.7253, 0.926, 0.8559], ["O", 0.8048, 0.2738, 0.8263], ["O", 0.3936, 0.491, 0.6872], ["O", 0.7159, 0.0358, 0.9149], ["Ti", 0.3403, 0.7792, 0.7381], ["O", 0.8102, 0.6541, 0.9646], ["O", 0.2093, 0.2431, 0.6853], ["O", 0.5703, 0.6324, 0.8362], ["O", 0.8906, 0.5688, 0.8471], ["O", 0.0296, 0.3565, 0.8639], ["O", 0.7075, 0.3326, 0.7092], ["O", 0.3496, 0.811, 0.6787], ["O", 0.6471, 0.3072, 0.6289], ["Ta", 0.9681, 0.815, 0.6551], ["O", 0.724, 0.7134, 0.7876], ["O", 0.8515, 0.1586, 0.9638], ["O", 0.1491, 0.6526, 0.8551], ["O", 0.8566, 0.1887, 0.6282], ["O", 0.4915, 0.0076, 0.9643], ["Ta", 0.3554, 0.877, 0.7963], ["Ti", 0.9642, 0.4531, 0.839], ["Ta", 0.3311, 0.5004, 0.9378], ["O", 0.1946, 0.358, 0.9652], ["Ta", 0.1643, 0.3094, 0.8786], ["O", 0.5052, 0.656, 0.9204], ["Ti", 0.7963, 0.4724, 0.9331], ["O", 0.0274, 0.4421, 0.7399], ["O", 0.1611, 0.3309, 0.6305], ["Ta", 0.7522, 0.1349, 0.7975], ["O", 0.7515, 0.9632, 0.8013], ["Ta", 0.8867, 0.0471, 0.9344], ["O", 0.4951, 0.999, 0.6265], ["Ta", 0.184, 0.3878, 0.7065], ["O", 0.9769, 0.6203, 0.9174], ["O", 0.619, 0.0719, 0.6745], ["Ta", 0.4301, 0.4366, 0.8325], ["O", 0.597, 0.7872, 0.6807], ["Ta", 0.5082, 0.6633, 0.7116], ["O", 0.9079, 0.8302, 0.8322], ["Ta", 0.132, 0.4102, 0.7798], ["Ti", 0.327, 0.6795, 0.8573], ["O", 0.9724, 0.2347, 0.7871], ["O", 0.2751, 0.4267, 0.805], ["O", 0.445, 0.1555, 0.9116], ["O", 0.5254, 0.8247, 0.7349], ["Ta", 0.1448, 0.6678, 0.9362], ["Ti", 0.1844, 0.6891, 0.6571], ["O", 0.6867, 0.3488, 0.9637], ["Ti", 0.6491, 0.5486, 0.7709], ["O", 0.0947, 0.8735, 0.8778], ["O", 0.2022, 0.3465, 0.745], ["Ta", 0.6239, 0.9782, 0.8795], ["Ti", 0.5793, 0.2695, 0.8835], ["O", 0.408, 0.7772, 0.8248], ["O", 0.3035, 0.5994, 0.7207], ["O", 0.5183, 0.4222, 0.7972], ["O", 0.5202, 0.3599, 0.8579], ["O", 0.4973, 0.5245, 0.9653], ["O", 0.75, 0.3453, 0.9034], ["O", 0.3142, 0.1394, 0.9651], ["O", 0.0518, 0.5025, 0.8037], ["O", 0.9876, 0.2608, 0.6912], ["O", 0.8213, 0.8557, 0.9177], ["O", 0.3421, 0.932, 0.7564], ["O", 0.8536, 0.3861, 0.6654], ["O", 0.9941, 0.0109, 0.9641], ["O", 0.2065, 0.8778, 0.8169], ["O", 0.3031, 0.3609, 0.9107], ["O", 0.2739, 0.8498, 0.9181], ["O", 0.4776, 0.482, 0.6301], ["Ta", 0.3604, 0.3273, 0.6574], ["O", 0.1552, 0.5102, 0.6744], ["O", 0.0433, 0.5158, 0.6274], ["Ti", 0.737, 0.8084, 0.8234], ["O", 0.2011, 0.5463, 0.9163], ["O", 0.1589, 0.8198, 0.6285], ["O", 0.542, 0.0439, 0.8011], ["O", 0.7397, 0.203, 0.7595], ["Ta", 0.9942, 0.3383, 0.654], ["Ta", 0.6537, 0.2603, 0.6689], ["O", 0.2338, 0.2441, 0.8503], ["O", 0.651, 0.8566, 0.628], ["O", 0.6843, 0.836, 0.9656], ["Ta", 0.3564, 0.0203, 0.9407], ["O", 0.3099, 0.6562, 0.9648], ["O", 0.4456, 0.8145, 0.884], ["O", 0.5853, 0.1211, 0.8652], ["O", 0.0046, 0.9794, 0.6297], ["O", 0.7942, 0.5024, 0.7627], ["Ta", 0.6809, 0.691, 0.9369], ["O", 0.5919, 0.5826, 0.7349], ["O", 0.022, 0.1629, 0.9069], ["O", 0.3218, 0.5044, 0.8622], ["O", 0.4935, 0.291, 0.6762], ["O", 0.8763, 0.8315, 0.6843], ["O", 0.3522, 0.7064, 0.6294]]}, "structure_after_r2scan": {"lattice_angstrom": [[9.228, 5.328, 0.0], [-9.228, 5.328, 0.0], [0.0, 0.0, 46.178]], "sites_fractional": [["Si", 0.0067, 0.503, 0.5926], ["Si", 0.1659, 0.8308, 0.5933], ["Si", 0.0009, 0.9958, 0.5944], ["Si", 0.1655, 0.3318, 0.5939], ["Si", 0.3368, 0.6725, 0.5938], ["Si", 0.3313, 0.1658, 0.5929], ["Si", 0.4966, 0.4963, 0.5947], ["Si", 0.6649, 0.836, 0.593], ["Si", 0.4986, 0.9993, 0.5923], ["Si", 0.6639, 0.3276, 0.5936], ["Si", 0.8316, 0.6644, 0.5938], ["Si", 0.8347, 0.1669, 0.5925], ["C", 0.17, 0.6686, 0.5792], ["C", 0.3315, 0.9997, 0.58], ["C", 0.1647, 0.1653, 0.5801], ["C", 0.3326, 0.5011, 0.5812], ["C", 0.4999, 0.834, 0.5786], ["C", 0.4998, 0.3327, 0.58], ["C", 0.6642, 0.6654, 0.5814], ["C", 0.8355, 0.9996, 0.5804], ["C", 0.667, 0.1648, 0.5794], ["C", 0.8334, 0.4977, 0.5812], ["C", 0.9988, 0.83, 0.5797], ["C", 0.0012, 0.3338, 0.5794], ["Si", 0.1676, 0.6672, 0.5387], ["Si", 0.3326, 0.9998, 0.539], ["Si", 0.1658, 0.1662, 0.5392], ["Si", 0.3331, 0.5004, 0.5395], ["Si", 0.4997, 0.8331, 0.5385], ["Si", 0.4999, 0.3333, 0.5391], ["Si", 0.6658, 0.6662, 0.5396], ["Si", 0.8339, 0.9999, 0.5392], ["Si", 0.6667, 0.1662, 0.5388], ["Si", 0.8333, 0.4995, 0.5394], ["Si", 0.9998, 0.8327, 0.5391], ["Si", 0.0005, 0.3335, 0.5388], ["C", 0.1667, 0.5, 0.5254], ["C", 0.3333, 0.8333, 0.5254], ["C", 0.1667, 1.0, 0.5254], ["C", 0.3333, 0.3333, 0.5254], ["C", 0.5, 0.6667, 0.5254], ["C", 0.5, 0.1667, 0.5254], ["C", 0.6667, 0.5, 0.5254], ["C", 0.8333, 0.8333, 0.5254], ["C", 0.6667, 1.0, 0.5254], ["C", 0.8333, 0.3333, 0.5254], ["C", 0.0, 0.6667, 0.5254], ["C", 0.0, 0.1667, 0.5254], ["Si", 0.1667, 0.5, 0.4844], ["Si", 0.3333, 0.8333, 0.4844], ["Si", 0.1667, 1.0, 0.4844], ["Si", 0.3333, 0.3333, 0.4844], ["Si", 0.5, 0.6667, 0.4844], ["Si", 0.5, 0.1667, 0.4844], ["Si", 0.6667, 0.5, 0.4844], ["Si", 0.8333, 0.8333, 0.4844], ["Si", 0.6667, 1.0, 0.4844], ["Si", 0.8333, 0.3333, 0.4844], ["Si", 0.0, 0.6667, 0.4844], ["Si", 0.0, 0.1667, 0.4844], ["C", 0.1667, 0.6667, 0.4707], ["C", 0.3333, 0.0, 0.4707], ["C", 0.1667, 0.1667, 0.4707], ["C", 0.3333, 0.5, 0.4707], ["C", 0.5, 0.8333, 0.4707], ["C", 0.5, 0.3333, 0.4707], ["C", 0.6667, 0.6667, 0.4707], ["C", 0.8333, 0.0, 0.4707], ["C", 0.6667, 0.1667, 0.4707], ["C", 0.8333, 0.5, 0.4707], ["C", 0.0, 0.8333, 0.4707], ["C", 0.0, 0.3333, 0.4707], ["Si", 0.1667, 0.6667, 0.4299], ["Si", 0.3333, 0.0, 0.4299], ["Si", 0.1667, 0.1667, 0.4299], ["Si", 0.3333, 0.5, 0.4299], ["Si", 0.5, 0.8333, 0.4299], ["Si", 0.5, 0.3333, 0.4299], ["Si", 0.6667, 0.6667, 0.4299], ["Si", 0.8333, 0.0, 0.4299], ["Si", 0.6667, 0.1667, 0.4299], ["Si", 0.8333, 0.5, 0.4299], ["Si", 0.0, 0.8333, 0.4299], ["Si", 0.0, 0.3333, 0.4299], ["C", 1.0, 0.5, 0.4164], ["C", 0.1667, 0.8333, 0.4164], ["C", 0.0, 0.0, 0.4164], ["C", 0.1667, 0.3333, 0.4164], ["C", 0.3333, 0.6667, 0.4164], ["C", 0.3333, 0.1667, 0.4164], ["C", 0.5, 0.5, 0.4164], ["C", 0.6667, 0.8333, 0.4164], ["C", 0.5, 1.0, 0.4164], ["C", 0.6667, 0.3333, 0.4164], ["C", 0.8333, 0.6667, 0.4164], ["C", 0.8333, 0.1667, 0.4164], ["Si", 1.0, 0.5, 0.3753], ["Si", 0.1667, 0.8333, 0.3753], ["Si", 0.0, 0.0, 0.3753], ["Si", 0.1667, 0.3333, 0.3753], ["Si", 0.3333, 0.6667, 0.3753], ["Si", 0.3333, 0.1667, 0.3753], ["Si", 0.5, 0.5, 0.3753], ["Si", 0.6667, 0.8333, 0.3753], ["Si", 0.5, 1.0, 0.3753], ["Si", 0.6667, 0.3333, 0.3753], ["Si", 0.8333, 0.6667, 0.3753], ["Si", 0.8333, 0.1667, 0.3753], ["C", 0.1667, 0.6667, 0.3617], ["C", 0.3333, 0.0, 0.3617], ["C", 0.1667, 0.1667, 0.3617], ["C", 0.3333, 0.5, 0.3617], ["C", 0.5, 0.8333, 0.3617], ["C", 0.5, 0.3333, 0.3617], ["C", 0.6667, 0.6667, 0.3617], ["C", 0.8333, 0.0, 0.3617], ["C", 0.6667, 0.1667, 0.3617], ["C", 0.8333, 0.5, 0.3617], ["C", 0.0, 0.8333, 0.3617], ["C", 0.0, 0.3333, 0.3617], ["H", 0.1667, 0.6667, 0.3385], ["H", 0.3333, 0.0, 0.3385], ["H", 0.1667, 0.1667, 0.3385], ["H", 0.3333, 0.5, 0.3385], ["H", 0.5, 0.8333, 0.3385], ["H", 0.5, 0.3333, 0.3385], ["H", 0.6667, 0.6667, 0.3385], ["H", 0.8333, 0.0, 0.3385], ["H", 0.6667, 0.1667, 0.3385], ["H", 0.8333, 0.5, 0.3385], ["H", 0.0, 0.8333, 0.3385], ["H", 0.0, 0.3333, 0.3385], ["Si", 0.9987, 0.5022, 0.0003], ["Si", 0.1668, 0.8331, 0.0012], ["Si", 0.9985, 0.0009, 0.9994], ["Si", 0.1699, 0.3361, 0.0001], ["Si", 0.3293, 0.665, 0.0002], ["Si", 0.3296, 0.1633, 0.0002], ["Si", 0.4988, 0.5026, 0.0007], ["Si", 0.6696, 0.8341, 0.0004], ["Si", 0.5011, 0.0014, 0.0008], ["Si", 0.6698, 0.3354, 0.999], ["Si", 0.8294, 0.6638, 0.0001], ["Si", 0.8353, 0.1648, 0.9987], ["C", 0.1656, 0.6668, 0.0143], ["C", 0.3338, 0.9998, 0.0143], ["C", 0.1656, 0.1668, 0.0133], ["C", 0.3335, 0.5018, 0.0145], ["C", 0.4998, 0.833, 0.0125], ["C", 0.4993, 0.333, 0.012], ["C", 0.6659, 0.6667, 0.0143], ["C", 0.8337, 0.0004, 0.014], ["C", 0.6689, 0.1676, 0.0126], ["C", 0.8328, 0.5003, 0.0141], ["C", 0.9987, 0.8332, 0.0126], ["C", 0.0003, 0.3342, 0.0124], ["Si", 0.1663, 0.6664, 0.0548], ["Si", 0.3334, 0.9999, 0.0549], ["Si", 0.1662, 0.1666, 0.0543], ["Si", 0.3333, 0.5004, 0.0548], ["Si", 0.4999, 0.833, 0.0542], ["Si", 0.4999, 0.3332, 0.0539], ["Si", 0.6666, 0.6666, 0.0547], ["Si", 0.8335, 0.0002, 0.0545], ["Si", 0.6675, 0.167, 0.054], ["Si", 0.8331, 0.5, 0.0546], ["Si", 0.9994, 0.8332, 0.0541], ["Si", 0.9998, 0.3332, 0.054], ["C", 0.1667, 0.5, 0.068], ["C", 0.3333, 0.8333, 0.068], ["C", 0.1667, 1.0, 0.068], ["C", 0.3333, 0.3333, 0.068], ["C", 0.5, 0.6667, 0.068], ["C", 0.5, 0.1667, 0.068], ["C", 0.6667, 0.5, 0.068], ["C", 0.8333, 0.8333, 0.068], ["C", 0.6667, 1.0, 0.068], ["C", 0.8333, 0.3333, 0.068], ["C", 0.0, 0.6667, 0.068], ["C", 0.0, 0.1667, 0.068], ["Si", 0.1667, 0.5, 0.1091], ["Si", 0.3333, 0.8333, 0.1091], ["Si", 0.1667, 1.0, 0.1091], ["Si", 0.3333, 0.3333, 0.1091], ["Si", 0.5, 0.6667, 0.1091], ["Si", 0.5, 0.1667, 0.1091], ["Si", 0.6667, 0.5, 0.1091], ["Si", 0.8333, 0.8333, 0.1091], ["Si", 0.6667, 1.0, 0.1091], ["Si", 0.8333, 0.3333, 0.1091], ["Si", 0.0, 0.6667, 0.1091], ["Si", 0.0, 0.1667, 0.1091], ["C", 0.1667, 0.6667, 0.1227], ["C", 0.3333, 0.0, 0.1227], ["C", 0.1667, 0.1667, 0.1227], ["C", 0.3333, 0.5, 0.1227], ["C", 0.5, 0.8333, 0.1227], ["C", 0.5, 0.3333, 0.1227], ["C", 0.6667, 0.6667, 0.1227], ["C", 0.8333, 0.0, 0.1227], ["C", 0.6667, 0.1667, 0.1227], ["C", 0.8333, 0.5, 0.1227], ["C", 0.0, 0.8333, 0.1227], ["C", 0.0, 0.3333, 0.1227], ["Si", 0.1667, 0.6667, 0.1636], ["Si", 0.3333, 0.0, 0.1636], ["Si", 0.1667, 0.1667, 0.1636], ["Si", 0.3333, 0.5, 0.1636], ["Si", 0.5, 0.8333, 0.1636], ["Si", 0.5, 0.3333, 0.1636], ["Si", 0.6667, 0.6667, 0.1636], ["Si", 0.8333, 0.0, 0.1636], ["Si", 0.6667, 0.1667, 0.1636], ["Si", 0.8333, 0.5, 0.1636], ["Si", 0.0, 0.8333, 0.1636], ["Si", 0.0, 0.3333, 0.1636], ["C", 1.0, 0.5, 0.1771], ["C", 0.1667, 0.8333, 0.1771], ["C", 0.0, 0.0, 0.1771], ["C", 0.1667, 0.3333, 0.1771], ["C", 0.3333, 0.6667, 0.1771], ["C", 0.3333, 0.1667, 0.1771], ["C", 0.5, 0.5, 0.1771], ["C", 0.6667, 0.8333, 0.1771], ["C", 0.5, 1.0, 0.1771], ["C", 0.6667, 0.3333, 0.1771], ["C", 0.8333, 0.6667, 0.1771], ["C", 0.8333, 0.1667, 0.1771], ["Si", 1.0, 0.5, 0.2181], ["Si", 0.1667, 0.8333, 0.2181], ["Si", 0.0, 0.0, 0.2181], ["Si", 0.1667, 0.3333, 0.2181], ["Si", 0.3333, 0.6667, 0.2181], ["Si", 0.3333, 0.1667, 0.2181], ["Si", 0.5, 0.5, 0.2181], ["Si", 0.6667, 0.8333, 0.2181], ["Si", 0.5, 1.0, 0.2181], ["Si", 0.6667, 0.3333, 0.2181], ["Si", 0.8333, 0.6667, 0.2181], ["Si", 0.8333, 0.1667, 0.2181], ["C", 0.1667, 0.6667, 0.2318], ["C", 0.3333, 0.0, 0.2318], ["C", 0.1667, 0.1667, 0.2318], ["C", 0.3333, 0.5, 0.2318], ["C", 0.5, 0.8333, 0.2318], ["C", 0.5, 0.3333, 0.2318], ["C", 0.6667, 0.6667, 0.2318], ["C", 0.8333, 0.0, 0.2318], ["C", 0.6667, 0.1667, 0.2318], ["C", 0.8333, 0.5, 0.2318], ["C", 0.0, 0.8333, 0.2318], ["C", 0.0, 0.3333, 0.2318], ["H", 0.1667, 0.6667, 0.2549], ["H", 0.3333, 0.0, 0.2549], ["H", 0.1667, 0.1667, 0.2549], ["H", 0.3333, 0.5, 0.2549], ["H", 0.5, 0.8333, 0.2549], ["H", 0.5, 0.3333, 0.2549], ["H", 0.6667, 0.6667, 0.2549], ["H", 0.8333, 0.0, 0.2549], ["H", 0.6667, 0.1667, 0.2549], ["H", 0.8333, 0.5, 0.2549], ["H", 0.0, 0.8333, 0.2549], ["H", 0.0, 0.3333, 0.2549], ["Ta", 0.8265, 0.3426, 0.7392], ["O", 0.8308, 0.6648, 0.6296], ["O", 0.2727, 0.688, 0.7655], ["O", 0.3232, 0.1726, 0.6284], ["O", 0.0553, 0.7144, 0.6767], ["Ta", 0.047, 0.7477, 0.8415], ["O", 0.6764, 0.5237, 0.9178], ["O", 0.9989, 0.5205, 0.9648], ["O", 0.1811, 0.8346, 0.9653], ["Ta", 0.5218, 0.8668, 0.6549], ["O", 0.7177, 0.9117, 0.853], ["O", 0.8053, 0.2382, 0.8223], ["O", 0.397, 0.4743, 0.6874], ["O", 0.7006, 0.0074, 0.9139], ["Ti", 0.3482, 0.7855, 0.7297], ["O", 0.808, 0.6494, 0.9647], ["O", 0.2105, 0.2297, 0.6835], ["O", 0.5563, 0.6109, 0.8349], ["O", 0.8904, 0.5382, 0.8425], ["O", 0.0239, 0.332, 0.8614], ["O", 0.7013, 0.3012, 0.709], ["O", 0.3453, 0.7993, 0.6813], ["O", 0.6476, 0.3022, 0.6285], ["Ta", 0.9668, 0.8116, 0.6545], ["O", 0.7346, 0.6709, 0.7899], ["O", 0.8446, 0.152, 0.9633], ["O", 0.1504, 0.6216, 0.8475], ["O", 0.85, 0.1835, 0.628], ["O", 0.4946, 0.0058, 0.9645], ["Ta", 0.3467, 0.8556, 0.7897], ["Ti", 0.962, 0.4221, 0.8341], ["Ta", 0.3276, 0.4938, 0.9374], ["O", 0.1941, 0.3531, 0.9651], ["Ta", 0.1585, 0.2907, 0.8782], ["O", 0.5027, 0.6499, 0.9195], ["Ti", 0.799, 0.4688, 0.9338], ["O", 0.0267, 0.404, 0.7369], ["O", 0.1575, 0.3261, 0.6299], ["Ta", 0.7471, 0.0937, 0.7946], ["O", 0.7478, 0.9205, 0.7975], ["Ta", 0.8767, 0.0348, 0.9348], ["O", 0.4944, 0.9931, 0.6274], ["Ta", 0.1857, 0.3746, 0.7056], ["O", 0.9772, 0.6192, 0.9173], ["O", 0.6227, 0.0541, 0.6748], ["Ta", 0.4231, 0.4092, 0.8323], ["O", 0.5874, 0.7629, 0.6794], ["Ta", 0.5115, 0.6455, 0.7119], ["O", 0.9036, 0.8051, 0.8341], ["Ta", 0.1265, 0.367, 0.7772], ["Ti", 0.332, 0.6578, 0.8496], ["O", 0.9748, 0.191, 0.7853], ["O", 0.2705, 0.3986, 0.8039], ["O", 0.451, 0.1484, 0.9117], ["O", 0.5277, 0.8156, 0.732], ["Ta", 0.1455, 0.6643, 0.9359], ["Ti", 0.1784, 0.6792, 0.6573], ["O", 0.6864, 0.3453, 0.9639], ["Ti", 0.6473, 0.5124, 0.7712], ["O", 0.1128, 0.8416, 0.8734], ["O", 0.21, 0.3213, 0.7427], ["Ta", 0.6153, 0.9582, 0.8776], ["Ti", 0.5861, 0.2591, 0.8839], ["O", 0.4005, 0.7467, 0.8157], ["O", 0.3109, 0.5839, 0.7204], ["O", 0.5123, 0.3911, 0.7978], ["O", 0.5217, 0.3471, 0.8588], ["O", 0.4961, 0.522, 0.9651], ["O", 0.7546, 0.3393, 0.9044], ["O", 0.316, 0.1363, 0.9649], ["O", 0.0436, 0.4655, 0.7977], ["O", 0.9905, 0.2446, 0.6886], ["O", 0.8226, 0.8449, 0.9178], ["O", 0.3628, 0.9369, 0.7505], ["O", 0.8515, 0.3757, 0.6661], ["O", 0.9917, 0.0066, 0.964], ["O", 0.194, 0.8506, 0.8106], ["O", 0.2974, 0.352, 0.9105], ["O", 0.2838, 0.8444, 0.9183], ["O", 0.4766, 0.4747, 0.6301], ["Ta", 0.3662, 0.3157, 0.6571], ["O", 0.1532, 0.5023, 0.6747], ["O", 0.0414, 0.5127, 0.6278], ["Ti", 0.7331, 0.7792, 0.8229], ["O", 0.1938, 0.5355, 0.9166], ["O", 0.1571, 0.8152, 0.6289], ["O", 0.5432, 0.014, 0.7979], ["O", 0.745, 0.1627, 0.7564], ["Ta", 0.9942, 0.3301, 0.6531], ["Ta", 0.6533, 0.2419, 0.6675], ["O", 0.2315, 0.2216, 0.8511], ["O", 0.6503, 0.8513, 0.6279], ["O", 0.6863, 0.8342, 0.9651], ["Ta", 0.3582, 0.0149, 0.9412], ["O", 0.3081, 0.6511, 0.9646], ["O", 0.4314, 0.7976, 0.877], ["O", 0.5951, 0.1146, 0.8647], ["O", 0.0037, 0.9767, 0.6296], ["O", 0.7855, 0.4566, 0.7628], ["Ta", 0.6776, 0.6826, 0.9368], ["O", 0.5925, 0.5662, 0.737], ["O", 0.0129, 0.1509, 0.9073], ["O", 0.3151, 0.4815, 0.8608], ["O", 0.4962, 0.2755, 0.6762], ["O", 0.8718, 0.8248, 0.6835], ["O", 0.3494, 0.7027, 0.6298]]}, "definitions": "The barrier for holes is the channel's valence edge less the insulator's, and that for electrons is the insulator's conduction edge less the channel's. By our own rule, the glass's valence edge passes over one filled level for every 20 anions, which in oxides usually puts it 0.2 to 0.7 eV under the highest, and with nitrogen can put it further. Its conduction edge passes over up to as many empty levels that are spread over fewer than ten atoms.", "run_times": ["r²SCAN and HSE06 on the channel's crystal (8 atoms): 8 s on 16 vCPUs (Intel Xeon).", "melt, quench and vibrations of the glass with PET-MAD, 6 runs (97 atoms): 1,392 to 2,177 s each on 4 vCPUs (AMD EPYC).", "r²SCAN relaxation of the glass in the DFT code, 6 runs (97 atoms): 193 to 1,051 s each on 16 vCPUs (AMD EPYC, Intel Xeon).", "levels of the glass in the DFT code, once with HSE06 and twice with dielectric-dependent PBE0, 6 runs (97 atoms): 262 to 552 s each on 16 vCPUs (AMD EPYC, Intel Xeon).", "melt and quench of the insulator on the channel with PET-MAD, 10 runs (274 atoms): 732 to 4,322 s each on 16 vCPUs (AMD EPYC, Intel Xeon).", "r²SCAN relaxation of the stack in the DFT code, 10 runs (370 atoms): 212 to 464 s each on 16 vCPUs (AMD EPYC)."]}